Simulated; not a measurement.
{"formula": "CsFe(HPO4)F2", "space_group": "C222_1", "property": "altermagnetism and spin splitting", "method": {"name": "r²SCAN+U (U = 2.5 eV on Fe)", "program": "dft", "known_error": "Its classing of a given order agreed with a second analysis for all 137 antiferromagnets in our tests, so it is as sure as the calculated order and structure."}, "notes": ["The remaining notes are on the crystal's structure and ground state.", "In our tests on oxides, the gap in r²SCAN with a U missed measured ones by 0.5 eV on average, and was about as often too wide as too narrow.", "r²SCAN+U can choose the wrong magnetic order, or give one to a crystal that really has none."], "values": {"is_altermagnet": false, "largest_spin_moment_within_a_sphere_μB": 4.05, "best_other_order_less_best_altermagnet_meV_per_magnetic_atom": -0.7}, "structure": {"cell": {"a": 9.799, "b": 11.77, "c": 9.921}, "sites": [["Cs", "4a", 0.2307, 0, 0], ["Cs", "4b", 0, 0.2643, 0.25], ["Fe", "8c", 0.127, 0.3645, 0.8837], ["H", "8c", 0.1236, 0.0286, 0.6296], ["P", "8c", 0.1388, 0.2107, 0.6106], ["O", "8c", 0.044, 0.2976, 0.5456], ["O", "8c", 0.0662, 0.0923, 0.5948], ["O", "8c", 0.1646, 0.2353, 0.7597], ["O", "8c", 0.2255, 0.291, 0.0342], ["F", "4a", 0.5939, 0, 0], ["F", "4b", 0, 0.5592, 0.25], ["F", "8c", 0.2171, 0.0603, 0.3047]], "relaxed_in": "r²SCAN+U (U = 2.5 eV on Fe)", "starting_structure": "a calculated one from the Materials Cloud three-dimensional crystals database, as copied in the data set Massive Atomic Diversity"}, "ground_state": {"method": "r²SCAN+U", "program": "dft", "energy_above_hull_meV_per_atom": 0, "magnetic_order": "antiferromagnetic"}, "notes_on_the_results": {"notes": ["In the calculated order, spins are opposed in all of the Fe–Fe pairs at 3.64 Å and in all at 3.94 Å. The real crystal's pattern can be another.", "It isn't an altermagnet, since a translation takes one spin's atoms to the other's, which makes the two spins' bands the same at every k-point. Of the orders that were searched, the best altermagnet lies 0.7 meV per Fe higher. That compares the best order of each sort on the structure and k-points of the search's rougher runs, and so leaves out what each gains by relaxing."]}}